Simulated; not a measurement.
{"formula": "Al(HPO4)(H2PO4)·H2O", "space_group": "P2_1/c", "property": "one free layer's structure and bands, and the energy to peel it off the crystal", "method": {"name": "r²SCAN+rVV10, with HSE06 for the gap that is marked so", "program": "dft", "known_error": "In our tests its exfoliation energies lay within the wide scatter of measurements for three crystals and 35% under the one measurement for a fourth, the gaps of 11 monolayers were on average a fifth narrower than tunnelling spectra give on a substrate (which itself narrows them), and the ionisation energies of three dichalcogenides were within 0.15 eV of the usual values on a substrate, so that with the narrow gaps their affinities came out 0.4 to 0.6 eV too large, while wide-gap BN's ionisation energy was 1.5 eV too small. Those tests were all without HSE06."}, "notes": ["The layers touch through hydrogen atoms and may be held by hydrogen bonds, which hold none of the crystals in our tests.", "The layer's values leave out spin–orbit coupling.", "The shortest contact between the crystal's layers is H–O.", "The layer was relaxed with about 14 Å of vacuum between its images, keeping its symmetry, and wasn't tested for distortions or unstable vibrations. Its cell is converged to about 0.3% by its stress, with any steps made between relaxations in fixed cells.", "The space group and the ground state are the bulk crystal's, as are the sizes of the errors in the later notes, though their warnings about the method hold for the layer too.", "The remaining notes are on the crystal's structure and ground state.", "The gap in r²SCAN+rVV10 is typically 20 to 30% too narrow, by our tests."], "caution": "Some of these results are doubtful; see the notes after them.", "structure": {"free_layer": {"layer_group_in_its_standard_setting": "p2_1/b11", "cell": {"a": 9.242, "b": 9.167, "gamma": 90.0}, "columns": ["element", "x", "y", "height_Å"], "atoms": [["Al", 0.2166, 0.4094, -0.968], ["Al", 0.2834, 0.9093, -0.968], ["Al", 0.7166, 0.0906, 0.968], ["Al", 0.7834, 0.5907, 0.968], ["H", 0.1347, 0.7474, -4.71], ["H", 0.3653, 0.2474, -4.71], ["H", 0.7325, 0.2983, -2.605], ["H", 0.7675, 0.7984, -2.605], ["H", 0.5927, 0.1422, -1.536], ["H", 0.9073, 0.6422, -1.536], ["H", 0.0175, 0.9738, -1.063], ["H", 0.4825, 0.4738, -1.063], ["H", 0.0909, 0.1304, -1.0], ["H", 0.4091, 0.6304, -1.0], ["H", 0.5909, 0.3696, 1.0], ["H", 0.9091, 0.8696, 1.0], ["H", 0.5175, 0.5262, 1.063], ["H", 0.9825, 0.0262, 1.063], ["H", 0.0927, 0.3578, 1.536], ["H", 0.4073, 0.8578, 1.536], ["H", 0.2325, 0.2017, 2.605], ["H", 0.2675, 0.7016, 2.605], ["H", 0.6347, 0.7526, 4.71], ["H", 0.8653, 0.2526, 4.71], ["P", 0.0997, 0.6878, -2.681], ["P", 0.4003, 0.1878, -2.681], ["P", 0.6168, 0.8355, -1.015], ["P", 0.8832, 0.3355, -1.015], ["P", 0.1168, 0.6645, 1.015], ["P", 0.3832, 0.1645, 1.015], ["P", 0.5997, 0.8122, 2.681], ["P", 0.9003, 0.3122, 2.681], ["O", 0.0742, 0.6789, -4.243], ["O", 0.4258, 0.1789, -4.243], ["O", 0.6643, 0.8184, -2.522], ["O", 0.8357, 0.3184, -2.522], ["O", 0.2028, 0.8114, -2.443], ["O", 0.2972, 0.3114, -2.443], ["O", 0.1401, 0.5412, -2.16], ["O", 0.3599, 0.0412, -2.16], ["O", 0.5556, 0.2247, -2.089], ["O", 0.9444, 0.7247, -2.089], ["O", 0.0453, 0.3002, -1.017], ["O", 0.4547, 0.8002, -1.017], ["O", 0.1076, 0.0235, -0.889], ["O", 0.3924, 0.5235, -0.889], ["O", 0.647, 0.9929, -0.583], ["O", 0.853, 0.4929, -0.583], ["O", 0.6987, 0.728, -0.161], ["O", 0.8013, 0.228, -0.161], ["O", 0.1987, 0.772, 0.161], ["O", 0.3013, 0.272, 0.161], ["O", 0.147, 0.5071, 0.583], ["O", 0.353, 0.0071, 0.583], ["O", 0.6076, 0.4765, 0.889], ["O", 0.8924, 0.9765, 0.889], ["O", 0.5453, 0.1998, 1.017], ["O", 0.9547, 0.6998, 1.017], ["O", 0.0556, 0.2753, 2.089], ["O", 0.4444, 0.7753, 2.089], ["O", 0.6401, 0.9588, 2.16], ["O", 0.8599, 0.4588, 2.16], ["O", 0.7028, 0.6886, 2.443], ["O", 0.7972, 0.1886, 2.443], ["O", 0.1643, 0.6816, 2.522], ["O", 0.3357, 0.1816, 2.522], ["O", 0.5742, 0.8211, 4.243], ["O", 0.9258, 0.3211, 4.243]], "relaxed_in": "r²SCAN+rVV10"}, "bulk_crystal": {"cell": {"a": 7.753, "b": 9.117, "c": 9.281, "beta": 111.02}, "sites": [["Al", "4e", 0.1299, 0.2167, 0.435], ["H", "4e", 0.1187, 0.0902, 0.1365], ["H", "4e", 0.2326, 0.6144, 0.2389], ["H", "4e", 0.2585, 0.0371, 0.0632], ["H", "4e", 0.373, 0.7023, 0.5787], ["H", "4e", 0.442, 0.6445, 0.9283], ["P", "4e", 0.1331, 0.6193, 0.8667], ["P", "4e", 0.3785, 0.1023, 0.7668], ["O", "4e", 0.0306, 0.6518, 0.9732], ["O", "4e", 0.0818, 0.7184, 0.7265], ["O", "4e", 0.117, 0.0422, 0.3203], ["O", "4e", 0.1537, 0.103, 0.0454], ["O", "4e", 0.2844, 0.2016, 0.8439], ["O", "4e", 0.3498, 0.5641, 0.2932], ["O", "4e", 0.3425, 0.6564, 0.9702], ["O", "4e", 0.3395, 0.1378, 0.5982], ["O", "4e", 0.4065, 0.6134, 0.6463]], "relaxed_in": "r²SCAN+rVV10", "starting_structure": "a calculated one from the Materials Project"}}, "values": {"exfoliation_energy_meV_per_Å2": 41.6, "exfoliation_energy_meV_per_atom": 52, "exfoliation_energy_without_relaxing_the_layer_meV_per_Å2": 62.5, "layer_band_gap_eV": 6.22, "layer_gap_is_direct": true, "layer_valence_top_at": "Γ", "layer_conduction_bottom_at": "Γ", "layer_band_gap_hse06_eV": 7.12, "layer_ionisation_energy_eV": 7.18, "layer_electron_affinity_eV": 0.97, "layer_magnetic_order": "none", "layer_thickness_between_outermost_nuclei_Å": 9.42, "layer_strain_when_freed_percent": {"least": -1.2, "greatest": 1.4}, "layer_spacing_in_the_crystal_Å": 7.24, "shortest_contact_between_layers_Å": 1.6}, "ground_state": {"method": "r²SCAN+rVV10", "program": "dft", "energy_above_hull_meV_per_atom": 0, "magnetic_order": "none"}, "notes_on_the_results": {"notes": ["The layer changes its shape when it's freed, with atoms moving by up to 1.3 Å.", "Where the edges lie is less sure than the gap, since other valleys may come close.", "In HSE06, by the DFT code, at the same positions and without spin–orbit coupling, the layer's gap is 7.12 eV, direct or nearly so. The crystal's gap in HSE06 is 7.74 eV.", "The lowest empty level lies so near the vacuum's that it may be a diffuse state, which spreads out from the layer's faces. Its depth, and so the gap and the affinity, can depend much on the functional."]}, "run_times": {"this_property": ["r²SCAN+rVV10 single point, 13 runs (68 atoms): from 8 s to 22 s (both of those: 36 k-points) on 16 vCPUs (AMD EPYC), summing to 3.5 min.", "r²SCAN+rVV10 relaxation in a fixed cell, 6 runs (68 atoms): from 27 s (36 k-points, 11 steps) to 88 s (36 k-points, 21 steps) on 16 vCPUs (AMD EPYC), summing to 4.9 min.", "r²SCAN+rVV10 single point with band energies, 2 runs (68 atoms, 9 k-points, cell with vacuum): 33 s (bands at 12 k-points) and 38 s (bands at 26 k-points) on 16 vCPUs (AMD EPYC).", "HSE06 single point with band energies (68 atoms, 4 k-points, bands at 1 k-point, cell with vacuum): 63 s on 32 vCPUs (AMD EPYC).", "HSE06 single point with band energies (68 atoms, 12 k-points, bands at 1 k-point): 27 s on 16 vCPUs (AMD EPYC).", "Together these used 3.2 vCPU-hours."]}}